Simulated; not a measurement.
{"property": "capture of carriers at a defect's level", "host": "silicon", "formula": "Si", "space_group": "Fd-3m", "defect": "C on a site of Si next to an interstitial Fe", "symbol": "C_Si–Fe_i", "level": "(+1/0)", "method": "Every value is calculated by DFT, and not measured, in our plane-wave PAW DFT code. Each is under its method's name: the screened hybrid HSE06; DD-r²SCAN, which is r²SCAN with a share of 1/ε∞ = 0.089 of unscreened exact exchange; the middle-range hybrid HISS; or plain r²SCAN, whose gap is too narrow. The cell has 216 sites, on r²SCAN's lattice, with a shifted 2×2×2 k-mesh and smooth cutoffs centred on 390 eV (HSE06 and HISS) and 510 eV (DD-r²SCAN and r²SCAN). Each charge's start came from a search of many sites, shapes and spins in r²SCAN and HSE06, on an earlier build. HSE06 relaxed those starts. To find two states that a downhill path joins, one charge's structure is then given the other charge and relaxed. Each method relaxed both states at those spins, and followed each along the line through the minima, with closed shells kept unpolarised. Lower electronic states were searched for at both minima's structures, and not at the other points. The points take a looser SCF tolerance than the default, which moved a test's energy by under 0.2 meV. Where the carrier leaves its orbital on the defect, the difference of the two curves is extended as a straight line. Levels have Kumagai and Oba's correction (Phys. Rev. B 89, 195205), and count from that method's own band edges. Cross-sections follow Alkauskas, Yan and Van de Walle (Phys. Rev. B 90, 075202), on each method's anharmonic curves. All take HSE06's electron–phonon coupling with the bands within 26 meV of the edge, uncorrected for the cell's charge, and a point charge's Sommerfeld factor at HSE06's harmonic mean mass. That analysis is by our own code. There is no spin–orbit coupling, dispersion term, vibrational entropy or narrowing of the gap by vibrations.", "lab_check": {"result": "This kind missed most of the marks that were set before it was compared with measurements. Only its levels passed. The figures are HSE06's, mostly for Si, Ge and GaN, and no gate oxide or silicon nitride was checked.", "levels": "Passed in HSE06 and DD-r²SCAN, and missed in the other two. 55 of 57 were found, and missed by 0.13 eV on average (10% of the gap), and by up to 0.67. DD-r²SCAN's missed by 0.13, HISS's by 0.18 and r²SCAN's by 0.28. Differences within a host missed by 0.14 eV, which is 90% of their mean size, though those over 0.2 eV had the right sign in 93% of pairs. The only three in oxides (Ga₂O₃ and ZnO) were all about 0.4 eV too shallow (34 to 71% of their depth). HSE06's gaps of GaN and AlN are 8% too narrow, and the other hybrids' 5 to 16% too wide. Oxides' gaps may be further off.", "relaxation_energies": "Missed. 20 were too large by 0.17 eV on average (53% of the measured mean), as an offset and not a factor, and the other hybrids' were larger still. In GaN about 0.07 eV of that comes from how the measured ones are defined. Changes within a host were good to 28%, and those over 0.1 eV had the right sign in 96% of pairs. Ten phonon energies were 37% too low, largely as they leave out the ions beyond the cell.", "light": "Missed. All 16 energies were too low, by 0.45 eV on average (17%; DD-r²SCAN's missed by 12% and HISS's by 11%) and by up to 1.3 in ZnO, though changes over 0.2 eV within a host all had the right sign. Ten widths in GaN were within 11% on average, but their order was unreliable.", "cross_sections": "Missed badly. 30 of 44 got a value. The 16 that release under three times their relaxation energy were off by a median factor of 10, and by up to 10⁵. The other 14 were off by a median factor of about 6,000, and by up to 10¹⁰ or more, nearly all too low, as were all 7 at attractive centres.", "barriers": "Missed. The cross-sections' own had a value for only 11, which missed by 0.02 eV on average, or as much as their size. Of the 16 classical barriers on the curves, 8 were under 0.1 eV, and the rest were 0.12 to 2.3 eV. So a high barrier or a small cross-section here doesn't show that the real capture is slow."}, "known_error": "A random sample, of 69 levels of 25 defects, was repeated in HSE06 in a cell about twice as large, at one k-point. In gaps over 2 eV the levels moved by 0.3% of the gap on average, the relaxation energies by 1.5% of their mean and the barriers by 5% of theirs. In narrower gaps those were 1.3%, 7% and 27%, the last mostly in a few cases. Cross-sections typically moved under twofold, but at worst by over 10⁵ (in Ge). By the later, fuller set of those repeats, about one in nine distances between the minima, and one in seven Huang–Rhys factors, moved by 10% or more. Searching 26 crossings in all coordinates changed their barriers by about 20% of their mean, and lowered 5 by over 0.1 eV. In a small cell, VASP's HSE06 repeated 172 sums of the two relaxation energies to 0.3% of their mean in the wider gaps, and to 0.5% in the narrower. In one more it ended in another electronic state, and was 55% higher. A barrier that rests on an extended curve is rough. Searching 61 defects again, with three times the random moves, found a lower state at 7 of their 183 stable charges (4%).", "definitions": "Q is the mass-weighted distance along the straight line from the higher charge's minimum (x = 0) to the lower's (x = 1). A charge's relaxation energy is its energy at the other's structure above its own minimum. Its phonon energy is from the cell's curvature along Q about that minimum, and its Huang–Rhys factor counts the phonons in its relaxation. A barrier on the curves is the least classical energy at which the two states meet, with the carrier at its band's edge. Tunnelling or a crossing off the line can make a real activation energy far lower, and a repulsive centre's field adds to it. Marcus's is (released − λ)²/4λ, for the mean relaxation energy λ, where the two are within twofold. A capture is inverted if it releases more than the final charge's relaxation energy. Light's energies are vertical ones, between the level and that band's edge. They're given where they lie in the gap and both charges keep the carrier on the defect, and don't show that it glows. A width is at half height, for a Gaussian. It takes one vibration along the line for all those in the cell, and so is narrower than they would give wherever soft and stiff ones both take part. A cross-section is for direct capture by many phonons alone, into one final structure, and is the coefficient over √(3kT/m), with the density-of-states mass. It leaves out capture through excited or hydrogen-like states, other vibrations, Auger capture and light, so a real one can be far larger. The carrier is taken to be in its band, though many oxides trap holes by themselves. A host's atom between the sites, with an empty site beside it, has sometimes just swung aside by about 1 Å, with its bonds whole. A small v is a vacancy.", "notes_with_values_in_HSE06_unless_they_name_another_method": ["Some of these results are doubtful; see the notes after them."], "band_gap_eV": {"HSE06": 1.14, "DD-r²SCAN": 1.15, "HISS": 1.42, "r²SCAN": 0.77}, "level_above_valence_band_eV": {"HSE06": 0.73, "DD-r²SCAN": 0.51, "HISS": 1.12, "r²SCAN": 0.16}, "distance_between_the_minima_u½Å": {"HSE06": 1.17, "DD-r²SCAN": 1.17, "HISS": 1.17, "r²SCAN": 1.23}, "longest_move_of_an_atom_Å": {"HSE06": 0.11, "DD-r²SCAN": 0.11, "HISS": 0.11, "r²SCAN": 0.09}, "states": [{"charge": 1, "net_spin_μB": 3, "structure_in_HSE06": "One Fe lies between the sites, with 9 Si at 2.38 to 2.74 Å and 1 C at 2.82 Å. One C lies on a 4-fold site of Si, with 4 Si at 2.01 to 2.03 Å. Those two atoms are 2.82 Å apart.", "relaxation_energy_eV": {"HSE06": 0.11, "DD-r²SCAN": 0.11, "HISS": 0.13, "r²SCAN": 0.08}, "phonon_energy_meV": {"HSE06": 26, "DD-r²SCAN": 25, "HISS": 28, "r²SCAN": 22}, "Huang_Rhys_factor": {"HSE06": 4.4, "DD-r²SCAN": 4.2, "HISS": 4.7, "r²SCAN": 3.8}}, {"charge": 0, "net_spin_μB": 2, "structure_in_HSE06": "One Fe lies between the sites, with 9 Si at 2.35 to 2.69 Å and 1 C at 2.82 Å. One C lies on a 4-fold site of Si, with 4 Si at 2.00 to 2.03 Å. Those two atoms are 2.82 Å apart.", "relaxation_energy_eV": {"HSE06": 0.11, "DD-r²SCAN": 0.1, "HISS": 0.13, "r²SCAN": 0.11}, "phonon_energy_meV": {"HSE06": 26, "DD-r²SCAN": 26, "HISS": 29, "r²SCAN": 24}, "Huang_Rhys_factor": {"HSE06": 4.1, "DD-r²SCAN": 4.0, "HISS": 4.5, "r²SCAN": 4.4}}], "electron_capture": {"reaction": "C_Si–Fe_i(+1) + e⁻ → C_Si–Fe_i(0)", "centre": "attractive", "energy_released_eV": {"HSE06": 0.41, "DD-r²SCAN": 0.63, "HISS": 0.3, "r²SCAN": 0.61}, "barrier_rests_on_an_extended_curve_in": "DD-r²SCAN and r²SCAN", "barrier_on_the_curves_eV": {"HSE06": 0.25, "DD-r²SCAN": 0.97, "HISS": 0.07, "r²SCAN": 0.54}, "Marcus's_barrier_eV": {"HSE06": 0.2, "DD-r²SCAN": 0.67, "HISS": 0.06, "r²SCAN": 0.71}, "emitted_light_eV": {"HSE06": 0.3, "DD-r²SCAN": 0.53, "HISS": 0.17, "r²SCAN": 0.5}, "its_width_at_0_K_eV": {"HSE06": 0.12, "DD-r²SCAN": 0.12, "HISS": 0.14, "r²SCAN": 0.12}, "absorbed_light_that_frees_the_carrier_eV": {"HSE06": 0.52, "DD-r²SCAN": 0.74, "HISS": 0.44, "r²SCAN": 0.69}, "doubts_on_the_cross_section": "In HSE06 the capture releases over three times its relaxation energy, where one vibration gives far too little, and other routes usually take over. The coupling is that of one of several orbitals of nearly the same energy, so the carrier's own may differ. An attractive centre often captures much faster through its hydrogen-like states.", "direct_multiphonon_cross_section_at_300_K_cm²": {"HSE06": 1.9e-16, "DD-r²SCAN": 4.6e-22, "HISS": 1e-14, "r²SCAN": 1.3e-19}, "its_range_among_the_hybrids_in_decades": 7.3, "in_HSE06": {"coupling_eV_per_u½Å": 0.018, "coupling_taken_at": "C_Si–Fe_i(0)", "Sommerfeld_factor_at_300_K": 7.4, "coefficient_at_300_K_cm³_per_s": 3.9e-09, "cross_section_cm²": {"150 K": 4e-17, "450 K": 5.7e-16}, "its_activation_energy_near_300_K_eV": 0.07}}, "hole_capture": {"reaction": "C_Si–Fe_i(0) + h⁺ → C_Si–Fe_i(+1)", "centre": "neutral", "energy_released_eV": {"HSE06": 0.73, "DD-r²SCAN": 0.51, "HISS": 1.12, "r²SCAN": 0.16}, "barrier_rests_on_an_extended_curve_in": "HSE06, DD-r²SCAN, HISS and r²SCAN", "barrier_on_the_curves_eV": {"HSE06": 0.98, "DD-r²SCAN": 0.48, "HISS": 2.13, "r²SCAN": 0.03}, "Marcus's_barrier_eV": {"HSE06": 0.87, "DD-r²SCAN": 0.4, "HISS": 1.86, "r²SCAN": 0.01}, "emitted_light_eV": {"HSE06": 0.62, "DD-r²SCAN": 0.41, "HISS": 0.99, "r²SCAN": 0.08}, "its_width_at_0_K_eV": {"HSE06": 0.13, "DD-r²SCAN": 0.12, "HISS": 0.15}, "absorbed_light_that_frees_the_carrier_eV": {"HSE06": 0.84, "DD-r²SCAN": 0.62, "HISS": 1.25, "r²SCAN": 0.27}, "no_cross_section": "No usable electron–phonon coupling was obtained."}, "agreement_between_methods": {"the_level_lies": {"in the gap's upper half": "HSE06 and HISS", "in the gap's lower half": "DD-r²SCAN and r²SCAN"}, "the_lower_barrier_on_the_curves_is": {"the electron's": "HSE06 and HISS", "the hole's": "DD-r²SCAN and r²SCAN"}, "the_electron's_capture_is": {"inverted": "HSE06, DD-r²SCAN, HISS and r²SCAN"}, "the_hole's_capture_is": {"inverted": "HSE06, DD-r²SCAN, HISS and r²SCAN"}, "range_of_λ_among_the_hybrids_as_percent_of_its_mean": 23}, "atoms_in_HSE06": {"orbital_that_takes_the_carrier": "By Löwdin's projections at x = 0.5 and one k-point, which can make like atoms differ, it has 66% on Fe1 (mostly d) and 6% on Si9 (mostly p), and 4% on the half of the atoms that is furthest from the defect.", "bonds_and_near_distances_that_change_most_Å_from_+1_to_0": ["Si6–Fe1 2.454 → 2.381", "Si11–Fe1 2.735 → 2.664", "Si10–Fe1 2.735 → 2.664", "Si5–Si9 2.445 → 2.387", "Si3–Si7 2.507 → 2.449", "Si8–Si4 2.506 → 2.449"], "columns": "atom | place at x = 0, in Å from the defect's middle | move to x = 1, in Å | moments at x = 0 and 1, in μB", "nearest_atoms": ["C1 | -1.41 0.02 -0.02 | -0.01 -0.01 0.01 | 0.03 0.03", "Fe1 | 1.41 -0.02 0.02 | -0.01 0.03 -0.03 | 2.63 2.07", "Si1 | -2.55 1.18 -1.18 | 0.01 -0.01 0.01 | 0.01 0.01", "Si2 | -2.55 -1.16 1.16 | 0.00 0.00 0.00 | 0.01 0.01", "Si3 | -0.27 1.21 1.17 | 0.02 -0.03 0.00 | 0.04 0.02", "Si4 | -0.27 -1.17 -1.22 | 0.01 0.00 0.03 | 0.04 0.02", "Si5 | 2.71 1.43 -1.43 | 0.03 -0.03 0.03 | 0.04 0.02", "Si6 | 2.79 -1.45 1.45 | -0.05 0.07 -0.07 | 0.02 0.02", "Si7 | 1.32 -0.02 2.66 | -0.03 0.02 -0.01 | 0.01 -0.02", "Si8 | 1.32 -2.66 0.02 | -0.03 0.01 -0.02 | 0.01 -0.02", "Si9 | 4.07 -0.01 0.01 | 0.03 0.02 -0.02 | 0.03 -0.02", "Si10 | 1.28 2.71 -0.03 | 0.01 -0.04 0.01 | -0.01 -0.02", "Si11 | 1.28 0.02 -2.71 | 0.01 -0.01 0.04 | -0.01 -0.02", "Si12 | 4.16 -2.78 2.78 | -0.05 0.05 -0.05 | 0.02 0.00"]}, "curves_in_HSE06": {"columns": "x | Q in u½Å | the cell's energy in eV above its own minimum, of C_Si–Fe_i(+1) | of C_Si–Fe_i(0). Brackets mark a point that the curve leaves out, as one charge's electrons are changing their state there or before it, and a dash one that wasn't obtained.", "points": ["-5.32 | -6.24 | 2.580 | –", "-3.79 | -4.45 | 1.381 | (1.831)", "-2.40 | -2.82 | 0.582 | 1.127", "-1.12 | -1.32 | 0.133 | 0.464", "0.00 | 0.00 | 0.000 | 0.109", "0.25 | 0.29 | 0.007 | 0.062", "0.50 | 0.59 | 0.028 | 0.028", "0.75 | 0.88 | 0.063 | 0.007", "1.00 | 1.17 | 0.113 | 0.000", "2.12 | 2.49 | (0.386) | 0.150", "3.21 | 3.77 | – | 0.619", "4.27 | 5.01 | – | 1.419", "5.34 | 6.27 | – | 2.621"]}, "host_crystal": {"primitive_cell_Å": ["0.0000 2.7221 -2.7221", "-2.7221 -2.7221 0.0000", "0.0000 2.7221 2.7221"], "supercell_matrix": [[-3, -6, -3], [-3, 0, 3], [-3, 0, -3]], "nearest_image_Å": 16.3, "means_over_directions_in_HSE06": {"optical_permittivity": 11.22, "static_permittivity": 11.2}, "masses_of_one_band_and_valley_in_HSE06": {"electron": {"density_of_states": 0.32, "harmonic_mean": 0.26}, "hole": {"density_of_states": 0.57, "harmonic_mean": 0.22}}}, "notes_on_the_results": {"notes_with_values_in_HSE06_unless_they_name_another_method": ["This C_Si–Fe_i(+1) lies 0.11 eV above the lowest that was found at that charge, and so is metastable. The level between the two charges' lowest states is at 0.84 eV from the valence band's edge.", "In the search for starts this pair at +1 and 0 lay above its separated parts at every Fermi level, so there it isn't bound, and would last only while they can't move."]}, "run_times": ["HSE06 relaxation and search for lower electronic states in our DFT code, 4 runs (217 atoms): 44 to 166 s each on one H100.", "HSE06 in our DFT code: both charges' relaxations, the points of both curves, and the searches for lower electronic states (217 atoms): 752 s on one H100.", "HSE06 relaxation of the perfect supercell, and band edges in the primitive cell, in our DFT code (216 atoms): 16 s on one H200.", "HSE06 electron–phonon couplings with the band edges in our DFT code (217 atoms): 287 s on one H100.", "DD-r²SCAN in our DFT code: both charges' relaxations, the points of both curves, and the searches for lower electronic states (217 atoms): 1,200 s on one H100.", "DD-r²SCAN relaxation of the perfect supercell, and band edges in the primitive cell, in our DFT code (216 atoms): 21 s on one H200.", "HISS in our DFT code: both charges' relaxations, the points of both curves, and the searches for lower electronic states (217 atoms): 891 s on one H100.", "HISS relaxation of the perfect supercell, and band edges in the primitive cell, in our DFT code (216 atoms): 29 s on one H200.", "r²SCAN in our DFT code: both charges' relaxations, the points of both curves, and the searches for lower electronic states (217 atoms): 6,059 s on 32 vCPUs (AMD EPYC 9755).", "r²SCAN relaxation of the perfect supercell, and band edges in the primitive cell, in our DFT code (216 atoms): 48 s on 32 vCPUs (AMD EPYC)."]}